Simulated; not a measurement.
{"material": "amorphous SiO₂/largely crystalline HfO₂ with an oxide layer of 75% Ta and 25% Cs", "family": "dipole layers between amorphous silica and largely crystalline hafnia", "design": {"dopant": "Ta", "codopant": "Cs", "share": 25}, "added_cations_1e14_per_cm2": {"Cs": 1.81, "Ta": 5.44}, "method": "Learned potentials made this structure. NEP89 quenched the two films, and PET-MAD relaxed them, and then, with every mass set to 25 u, melted the middle of the stack at 5000 K, held it at 3200 K for 4.5 ps, cooled it to 1400 K in 9 ps and then to 100 K, and relaxed it. r²SCAN at 500 eV (PAW, Γ point, dipole correction) then relaxed it for up to 12 steps, towards 0.12 eV/Å. Atoms tagged 0 stayed where the potentials put them, and those tagged 2 moved as one body. The undoped stacks' and crystalline oxides' values were calculated beforehand in the DFT code, with the same PAW files. A threshold shift is the vacuum step of a blank, which is the same stack with a layer of HfO₂, less this stack's.", "check_against_measurements": "This method missed its check: for six elements, differences between mean shifts were 0.32 V off, where 0.25 was allowed and predicting no change gives 0.44. That supports a large change's direction, and not its size. The other quantities are unchecked. No measured shift was compared for Cs.", "limits": "There is no silicon channel, gate metal or fixed charge, and the layer was put at the interface by hand. The potentials have no explicit long-range electrostatics. PET-MAD's energies favour large dipoles more than r²SCAN's do, so it probably exaggerates differences between layers. The slab's free faces can set its gap. The melt's height is fixed by an assumed volume for each oxide, which the added thickness mostly repeats.", "note": "This is one small glass. Its step scatters from glass to glass by 0.6 to 1.2 V, depending on the layer, so only the mean of many is a prediction. A state's shares are as the DFT code divides it among the atoms, and another division would give other shares.", "zero_of_the_shifts": "The blank only adds HfO₂ to HfO₂, which should shift nothing, yet its vacuum step lies 0.26 ± 0.05 V from that of the stack with no layer, for an unknown cause. So the zero of these shifts is unsure by about that much, and those from the blank were mostly more negative than the measured ones.", "threshold_shift_of_all_cells_V": {"mean": -0.837, "standard_error": 0.093, "cells": 128, "mean_from_the_stack_with_no_layer": -0.572}, "r2SCAN": {"vacuum_step_hafnia_less_silica_eV": -0.611, "slab_gap_eV": 4.022, "highest_filled_state_shares": {"O": 0.95, "Si": 0.0, "Hf": 0.05, "Ta": 0.01, "Cs": 0.0}, "lowest_empty_state_shares": {"O": 0.39, "Si": 0.01, "Hf": 0.22, "Ta": 0.38, "Cs": 0.0}, "threshold_shift_V": -0.974, "largest_force_left_eV_per_angstrom": 0.046, "dopants": {"Cs": {"effective_coordination_number": 6.92, "oxygen_bond_angstrom": 3.175, "share_of_its_oxygens_on_Si": 0.31, "share_of_its_oxygens_on_Hf": 0.5}, "Ta": {"effective_coordination_number": 4.95, "oxygen_bond_angstrom": 1.934, "share_of_its_oxygens_on_Si": 0.28, "share_of_its_oxygens_on_Hf": 0.48}}, "Si_O_Si_bridges": 44, "oxygens_on_one_Si": 8, "O_O_bonds": 0}, "structure_from_the_learned_potentials": {"cell_angstrom": [10.5, 10.5, 30.0], "elements": "O O Si O O O O Si O O O Si O O O Si O Si Si O O O O O O O Si O Si Si O O O Si O O Si O Si O Si O O O O Si O O Si O Si O O O O Si O O Si O O Si Si O O Si Si O Si Si O O O Hf O Hf O Hf Hf Hf Hf Hf O O O O O Hf O O O O O O O Hf O Hf O Hf O Hf O O Hf O Hf O Hf O O O Hf O O O O Hf O O O O O Hf O Hf Hf O O O Hf O Hf O O O O Hf O Hf O O O O O O Ta O O O Ta O Ta O O Ta Cs Cs Ta O Ta O O O O O O O", "tags": "011101100111100111110100110110010101000001100110000011000111101100001101111222121222221211121211222122211122121111222122121211211211111122222121111111111111111111111111", "positions_angstrom": [[8.967, 6.445, 8.319], [10.074, 10.409, 13.134], [2.298, 2.907, 11.889], [4.975, 6.751, 9.914], [9.405, 0.626, 8.205], [8.139, 5.832, 12.499], [9.315, 4.82, 10.437], [9.169, 3.607, 6.45], [5.308, 5.463, 5.491], [8.263, 3.024, 11.961], [8.363, 8.573, 12.372], [7.574, 7.267, 11.884], [3.475, 7.863, 11.78], [7.286, 8.563, 8.083], [1.901, 3.538, 7.732], [0.721, 0.39, 12.092], [8.279, 0.693, 10.483], [2.049, 4.358, 9.141], [9.49, 0.011, 9.671], [2.764, 9.525, 9.824], [4.008, 9.13, 7.572], [3.65, 4.678, 9.247], [6.119, 5.39, 7.924], [0.86, 5.498, 8.992], [4.572, 10.251, 11.523], [7.584, 0.622, 12.945], [3.455, 10.267, 8.567], [10.161, 4.579, 13.067], [3.204, 9.382, 11.374], [6.698, 5.622, 6.372], [3.082, 10.198, 5.41], [0.309, 0.344, 10.533], [2.336, 0.606, 7.743], [8.541, 9.861, 13.336], [7.866, 4.524, 6.025], [1.149, 1.897, 12.449], [9.377, 0.523, 6.578], [7.292, 7.122, 6.016], [1.704, 3.716, 6.129], [3.676, 7.601, 5.276], [1.979, 0.696, 6.148], [2.009, 9.923, 12.32], [6.019, 7.432, 12.273], [3.804, 6.419, 7.456], [4.608, 0.813, 9.09], [0.483, 6.457, 17.411], [6.095, 1.894, 11.095], [8.884, 2.026, 6.126], [8.414, 7.812, 8.993], [9.402, 3.874, 8.035], [4.685, 5.792, 8.647], [0.396, 0.261, 6.001], [1.694, 3.693, 10.591], [10.421, 7.316, 14.007], [2.661, 4.949, 5.566], [9.754, 5.168, 8.94], [0.123, 4.007, 5.768], [3.948, 8.288, 17.326], [7.58, 1.589, 11.64], [10.462, 7.964, 17.771], [7.682, 7.219, 10.299], [7.172, 8.71, 6.449], [8.993, 4.471, 11.961], [3.522, 2.08, 11.232], [8.358, 9.813, 6.08], [4.127, 9.036, 5.955], [3.829, 6.07, 5.873], [2.122, 2.226, 5.573], [4.704, 6.852, 11.512], [4.728, 1.162, 10.707], [5.762, 9.239, 5.783], [9.495, 8.896, 9.48], [2.948, 10.151, 18.687], [7.176, 3.056, 18.729], [8.365, 1.406, 18.326], [3.784, 9.4, 23.189], [0.282, 5.518, 24.669], [2.031, 1.563, 24.292], [4.019, 8.121, 19.444], [7.279, 4.156, 23.199], [5.306, 5.407, 20.523], [2.032, 6.815, 24.297], [9.022, 5.566, 22.717], [7.284, 7.963, 24.724], [9.02, 0.315, 22.706], [0.282, 7.961, 24.72], [5.544, 9.581, 19.02], [0.281, 4.152, 23.194], [7.077, 1.804, 20.565], [0.196, 6.805, 21.175], [5.776, 4.513, 14.418], [5.535, 8.285, 22.908], [8.417, 4.107, 15.114], [2.031, 5.565, 22.714], [9.073, 3.309, 19.762], [9.234, 5.187, 20.506], [7.279, 2.71, 24.722], [7.281, 9.401, 23.189], [9.028, 3.039, 22.905], [7.321, 8.549, 19.454], [9.031, 8.285, 22.905], [0.28, 9.4, 23.191], [7.276, 0.268, 24.663], [0.618, 4.271, 21.069], [4.183, 3.036, 17.554], [0.448, 9.457, 21.08], [9.027, 1.565, 24.291], [5.53, 3.039, 22.908], [2.146, 10.394, 20.49], [5.533, 5.567, 22.716], [0.712, 1.424, 20.17], [3.481, 4.35, 21.058], [4.495, 10.424, 17.344], [5.821, 6.561, 16.429], [3.783, 0.266, 24.662], [2.033, 3.036, 22.902], [0.282, 2.709, 24.715], [9.036, 1.181, 20.125], [5.529, 0.316, 22.704], [3.782, 7.96, 24.72], [7.019, 9.67, 21.072], [2.032, 8.286, 22.905], [3.806, 6.848, 21.056], [5.533, 6.814, 24.302], [5.304, 1.463, 18.529], [2.104, 2.917, 20.408], [5.53, 1.561, 24.292], [5.913, 7.109, 19.644], [5.345, 3.946, 19.146], [0.274, 0.268, 24.662], [5.468, 0.59, 20.535], [7.815, 4.794, 17.806], [2.011, 6.038, 20.649], [2.459, 3.289, 18.561], [9.148, 9.611, 19.497], [8.681, 7.054, 19.785], [7.278, 5.519, 24.679], [9.03, 6.816, 24.301], [3.778, 2.708, 24.722], [3.782, 4.152, 23.196], [2.029, 0.313, 22.709], [3.693, 6.031, 18.658], [3.782, 5.518, 24.671], [3.917, 9.499, 21.07], [3.764, 4.501, 16.142], [7.837, 6.627, 15.052], [9.539, 5.86, 14.46], [3.502, 1.514, 20.738], [7.648, 8.547, 17.453], [3.606, 1.446, 16.493], [10.389, 8.108, 19.738], [2.762, 3.686, 13.241], [7.018, 4.778, 16.054], [3.653, 6.606, 14.708], [4.345, 5.458, 12.204], [4.042, 4.922, 14.034], [0.134, 2.652, 16.638], [1.601, 9.232, 15.278], [6.944, 8.267, 15.845], [10.206, 5.629, 16.258], [3.805, 6.452, 16.779], [5.568, 9.522, 15.813], [0.481, 5.746, 18.894], [6.186, 3.194, 16.766], [8.179, 9.36, 14.818], [7.248, 4.75, 20.974], [1.926, 7.961, 19.684], [1.919, 6.62, 16.718]]}, "structure_after_r2SCAN": {"cell_angstrom": [10.5, 10.5, 30.0], "elements": "O O Si O O O O Si O O O Si O O O Si O Si Si O O O O O O O Si O Si Si O O O Si O O Si O Si O Si O O O O Si O O Si O Si O O O O Si O O Si O O Si Si O O Si Si O Si Si O O O Hf O Hf O Hf Hf Hf Hf Hf O O O O O Hf O O O O O O O Hf O Hf O Hf O Hf O O Hf O Hf O Hf O O O Hf O O O O Hf O O O O O Hf O Hf Hf O O O Hf O Hf O O O O Hf O Hf O O O O O O Ta O O O Ta O Ta O O Ta Cs Cs Ta O Ta O O O O O O O", "tags": "011101100111100111110100110110010101000001100110000011000111101100001101111222121222221211121211222122211122121111222122121211211211111122222121111111111111111111111111", "positions_angstrom": [[8.967, 6.445, 8.319], [10.056, 10.375, 13.121], [2.265, 2.87, 11.862], [4.973, 6.762, 9.901], [9.405, 0.626, 8.205], [8.118, 5.8, 12.468], [9.306, 4.808, 10.425], [9.169, 3.607, 6.45], [5.308, 5.463, 5.491], [8.244, 2.992, 11.918], [8.356, 8.546, 12.355], [7.56, 7.243, 11.871], [3.462, 7.836, 11.771], [7.286, 8.563, 8.083], [1.901, 3.538, 7.732], [0.706, 0.356, 12.083], [8.251, 0.651, 10.474], [2.043, 4.354, 9.14], [9.481, -0.001, 9.666], [2.763, 9.515, 9.816], [4.008, 9.13, 7.572], [3.642, 4.682, 9.245], [6.119, 5.39, 7.924], [0.86, 5.498, 8.992], [4.56, 10.226, 11.524], [7.571, 0.597, 12.936], [3.455, 10.267, 8.567], [10.136, 4.52, 13.034], [3.194, 9.355, 11.369], [6.698, 5.622, 6.372], [3.082, 10.198, 5.41], [0.296, 0.334, 10.524], [2.336, 0.606, 7.743], [8.521, 9.83, 13.325], [7.866, 4.524, 6.025], [1.121, 1.865, 12.435], [9.377, 0.523, 6.578], [7.292, 7.122, 6.016], [1.704, 3.716, 6.129], [3.676, 7.601, 5.276], [1.979, 0.696, 6.148], [1.988, 9.888, 12.309], [6.008, 7.405, 12.271], [3.804, 6.419, 7.456], [4.608, 0.813, 9.09], [0.448, 6.347, 17.344], [6.072, 1.872, 11.101], [8.884, 2.026, 6.126], [8.414, 7.812, 8.993], [9.402, 3.874, 8.035], [4.685, 5.792, 8.647], [0.396, 0.261, 6.001], [1.668, 3.658, 10.564], [10.422, 7.232, 14.019], [2.661, 4.949, 5.566], [9.754, 5.168, 8.94], [0.123, 4.007, 5.768], [3.888, 8.218, 17.239], [7.559, 1.556, 11.628], [10.389, 7.845, 17.678], [7.669, 7.215, 10.286], [7.172, 8.71, 6.449], [8.967, 4.439, 11.935], [3.487, 2.04, 11.209], [8.358, 9.813, 6.08], [4.127, 9.036, 5.955], [3.829, 6.07, 5.873], [2.122, 2.226, 5.573], [4.693, 6.828, 11.502], [4.71, 1.137, 10.71], [5.762, 9.239, 5.783], [9.504, 8.886, 9.47], [2.858, 10.065, 18.58], [7.076, 2.97, 18.701], [8.201, 1.28, 18.292], [3.668, 9.285, 23.089], [0.167, 5.404, 24.569], [1.915, 1.449, 24.193], [3.929, 8.036, 19.36], [7.164, 4.041, 23.099], [5.189, 5.314, 20.425], [1.917, 6.701, 24.197], [8.906, 5.451, 22.618], [7.168, 7.849, 24.624], [8.904, 0.2, 22.606], [0.166, 7.847, 24.62], [5.457, 9.504, 18.942], [0.166, 4.038, 23.095], [6.955, 1.732, 20.525], [0.074, 6.714, 21.088], [5.765, 4.463, 14.346], [5.419, 8.171, 22.809], [8.366, 4.037, 15.069], [1.915, 5.45, 22.614], [8.976, 3.186, 19.701], [9.124, 5.084, 20.406], [7.164, 2.596, 24.622], [7.166, 9.287, 23.09], [8.913, 2.925, 22.806], [7.226, 8.461, 19.372], [8.915, 8.171, 22.806], [0.165, 9.286, 23.091], [7.16, 0.154, 24.564], [0.507, 4.171, 20.973], [4.103, 2.952, 17.457], [0.348, 9.35, 20.993], [8.912, 1.45, 24.192], [5.414, 2.924, 22.808], [2.033, 10.294, 20.384], [5.417, 5.453, 22.616], [0.599, 1.32, 20.083], [3.36, 4.255, 20.951], [4.427, 10.352, 17.263], [5.788, 6.492, 16.368], [3.668, 0.151, 24.562], [1.918, 2.921, 22.803], [0.166, 2.594, 24.615], [8.912, 1.072, 20.081], [5.413, 0.201, 22.604], [3.666, 7.846, 24.62], [6.934, 9.593, 20.98], [1.916, 8.171, 22.805], [3.696, 6.752, 20.965], [5.418, 6.7, 24.202], [5.202, 1.383, 18.447], [1.987, 2.821, 20.292], [5.414, 1.447, 24.192], [5.822, 7.037, 19.603], [5.233, 3.844, 19.066], [0.158, 0.154, 24.562], [5.356, 0.506, 20.46], [7.751, 4.724, 17.778], [1.898, 5.956, 20.59], [2.368, 3.183, 18.451], [9.06, 9.512, 19.411], [8.587, 6.95, 19.663], [7.163, 5.404, 24.58], [8.915, 6.701, 24.202], [3.663, 2.593, 24.622], [3.666, 4.038, 23.096], [1.913, 0.198, 22.61], [3.674, 5.946, 18.555], [3.666, 5.403, 24.571], [3.809, 9.407, 20.972], [3.727, 4.434, 16.046], [7.82, 6.567, 15.018], [9.514, 5.785, 14.436], [3.38, 1.413, 20.643], [7.574, 8.496, 17.384], [3.536, 1.363, 16.392], [10.29, 8.009, 19.642], [2.73, 3.656, 13.195], [6.971, 4.71, 16.022], [3.649, 6.561, 14.632], [4.343, 5.412, 12.14], [4.031, 4.867, 13.978], [-0.012, 2.433, 16.538], [1.485, 9.209, 15.311], [6.891, 8.208, 15.775], [10.17, 5.484, 16.222], [3.761, 6.392, 16.693], [5.506, 9.441, 15.722], [0.442, 5.644, 18.821], [6.125, 3.126, 16.704], [8.166, 9.326, 14.801], [7.138, 4.642, 20.848], [1.831, 7.878, 19.6], [1.874, 6.535, 16.636]]}, "run_times": ["melt and quench of 2 cells with the learned potential PET-MAD, 64 runs (168 atoms): 2,110 to 6,771 s each on 4 vCPUs (AMD EPYC, Intel Xeon).", "r²SCAN relaxation, 128 runs (168 atoms): 144 to 1,174 s each on 16 vCPUs (AMD EPYC, Intel Xeon).", "HSE06 single point, 4 runs (168 atoms): 467 to 1,101 s each on 16 vCPUs (AMD EPYC)."]}